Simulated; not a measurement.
{"formula": "SrSc2O4", "space_group": "Pnma", "property": "point defect", "of": {"defect": "interstitial H"}, "method": {"name": "DD-RSH-CAM supercell at one k-point, with the atoms held where r²SCAN left them after a search in PBEsol, and corrected for its size", "program": "VASP 6.6.1, with our DFT code for the band gap and the permittivities, and pydefect 0.10.1 for the correction", "known_error": "Hydrogen's levels were 0.13 eV from measured ones on average in eight semiconductors, though in wide gaps it came out deep where a shallow state is also seen."}, "notes": ["Charges from +1 to −1 were calculated, in a supercell of 84 atoms whose images lie 9.6 Å apart. There, at one mean-value k-point, away from Γ, VASP relaxed eleven defect structures with PBEsol, and then, with r²SCAN, the best at each charge that the defect held. A relaxation stops, often at its first step in the second functional, once it is predicted to gain under 4 meV more in the first or 8 meV in the second, and that gain is counted. One that runs out of steps may have up to 50 meV left. The size correction (after Kumagai and Oba) uses a static permittivity of 16 to 21 by axis.", "VASP then ran DD-RSH-CAM on four of the defect's structures and on the perfect cell, with the atoms held. Those are the states that were stable in r²SCAN or might become so, and the hybrid hasn't tested any other charge. The valence-band top is the perfect cell's highest level, moved by r²SCAN's step from its k-point to the true top, and the gap of 6.5 eV is DD-RSH-CAM's by our DFT code. DD-RSH-CAM's share of exact exchange falls from 100% at short range to 24% at long range, which is the inverse of the crystal's electronic permittivity, and is half way between at 0.3 Å.", "Only its likeliest places were calculated, so a lower one may have been missed. Only the nearest neighbours are listed, so longer bonds may be left out.", "In our tests on nine oxides of Zn, Cd or main-group metals, DD-RSH-CAM's gap was always wider than the measured one, by 0.7 eV on average. So this gap may be too wide, and levels may lie nearer one edge or both than is given.", "The remaining notes are on the crystal's structure and ground state.", "The gap in r²SCAN is typically 20 to 30% too narrow, by our tests."], "caution": "The crystal's structure or ground state is in some doubt; see the notes after the results.", "values": {"host_band_gap_eV": 6.53, "stable_charges": [1, -1], "transition_levels": [{"charges": "+1/-1", "above_valence_band_eV": 5.05, "below_conduction_band_eV": 1.48}]}, "structure": {"cell": {"a": 9.696, "b": 3.186, "c": 11.295}, "sites": [["Sr", "4c", 0.2447, 0.25, 0.1537], ["Sc", "4c", 0.0697, 0.25, 0.39], ["Sc", "4c", 0.0787, 0.25, 0.8939], ["O", "4c", 0.0745, 0.25, 0.5737], ["O", "4c", 0.2925, 0.25, 0.8403], ["O", "4c", 0.3835, 0.25, 0.5205], ["O", "4c", 0.4782, 0.25, 0.2834]], "relaxed_in": "r²SCAN", "starting_structure": "a calculated one from the Alexandria database"}, "ground_state": {"method": "r²SCAN", "program": "our DFT code", "energy_above_hull_meV_per_atom": 0, "magnetic_order": "none"}, "notes_on_the_results": {"notes": ["As the Fermi level rises through the gap, the defect's charge goes from +1 to −1. (+1/−1) lies 5.05 eV above the valence-band top and 1.48 eV below the conduction-band bottom. It takes more than one electron at once (negative U), and there the charge 0 lies 1.26 eV higher.", "Counting from the valence-band top, the study from r²SCAN's energies, in HSE06's gap of 5.2 eV, has (+1/−1) at 3.95 eV. That puts (+1/−1) 1.20 eV below HSE06's conduction-band bottom.", "At a charge of +1, it has 1 O at 0.99 Å. At a charge of −1, it has 2 Sc at 1.95 Å, 3 O at 2.06 to 2.29 Å and 1 Sr at 2.16 Å.", "The remaining notes are on the crystal's structure and ground state.", "Only estimates put some other structures of this formula higher, so one may still be lower. They rest partly on a stored DFT result in ABINIT's r²SCAN, shifted by a fit to the scale of our DFT code's r²SCAN, and partly on a structure that a learned potential relaxed, and DFT didn't."]}, "run_times": {"this_property": ["Our DFT code, r²SCAN DFPT permittivity and Born charges with their ground state (28 atoms, 24 k-points, further k-points of its own for the field's response): 25 s on 16 vCPUs (AMD EPYC).", "Our DFT code, RPA@r²SCAN dielectric matrix at one q-point with its ground state (28 atoms, 3 k-points, 1,456 empty bands, 150 eV screening cutoff): 47 s on 16 vCPUs (AMD EPYC).", "Our DFT code, DD-RSH-CAM single point (28 atoms, 24 k-points): 2.1 min on 16 vCPUs (AMD EPYC).", "Our DFT code, DD-RSH-CAM's screened stand-in single point with band energies (28 atoms, 24 k-points, bands at 1 k-point): 2.5 min on 16 vCPUs (AMD EPYC).", "Our DFT code, r²SCAN single point (28 atoms, 24 k-points): 12 s on 4 vCPUs (AMD EPYC).", "Our DFT code, HSE06 single point with band energies (28 atoms, 24 k-points, bands at 1 k-point): 1.9 min on 16 vCPUs (AMD EPYC).", "Our DFT code, r²SCAN single point with band energies (28 atoms, 81 k-points, bands at 4 k-points): 7 s on 16 vCPUs (AMD EPYC).", "Our DFT code, r²SCAN DFPT Γ-point phonons, permittivity and Born charges with their ground state (28 atoms, 24 k-points, further k-points of its own for the field's response): 60 s on 16 vCPUs (AMD EPYC).", "pydefect, finite-size charge corrections, 20 runs: 2 to 5 s each on 4 vCPUs (AMD EPYC), summing to 63 s.", "Its runs, timed or not, include those on the perfect crystal, and the semilocal search for the defect's structures."]}}